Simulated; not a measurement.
{"subject": "Segregation of Al in place of Mo to the coincidence interface of tetragonal MoSi2(110) with N-terminated TiN(111)", "series": ["Guests in place of Mo at the coincidence interface of tetragonal MoSi2(110) with N-terminated TiN(111), in which the guest changes", "Al in place of Mo at the interfaces of MoSi2 (C11b), in which the other material or the faces that meet changes"], "method": "Plane-wave PAW r²SCAN, at a cutoff of 510 eV, with no spin–orbit coupling, zero-point energy or entropy. The periodic cell has 141 sites and one guest for every 0.71 nm² of the interface, 9.0 Å from its images. Its size is fixed, and its second interface, whose atoms are held, is 14.2 Å away across the MoSi2. The learned potential PET-MAD proposed forms at the interface from 35 starts. r²SCAN relaxed 4 of those forms, mostly the likeliest to be lowest. The perfect crystal, in a cell of 81 sites, was searched likewise. Throughout, the perfect crystal included, the guest replaces one Mo atom. It may prefer another sort of site, which isn't compared here. A guest beside a vacancy wasn't tried, and a large one may lie lower there. Nor was it tried on the sites of the TiN or inside that, where it may lie lower. Relaxations ran to 0.015 eV/Å, looser than the program's default, on 6 k-points with a Gaussian smearing of 0.25 eV. Each energy is a single point on 35 k-points, at a smearing of 0.15 eV, with a search for lower electronic states, extrapolated to no smearing. In those the program solves a few k-points and interpolates to the rest, which isn't its default, and the search's trials take a coarser mesh. The other cells' meshes are about as dense. The other methods are such single points on r²SCAN's lowest structures, scaled to their own volume of MoSi2: PBEsol (480 eV, lengths × 0.9978) and RPBE (480 eV, lengths × 1.0101). Neighbours are an element's atoms up to 1.25 times as far as its nearest. A segregation energy is a form's energy less that of the guest's lowest form in the perfect crystal, so a negative one means that the interface binds it. The perfect crystal's lowest form was also relaxed in r²SCAN in a cell of 432 sites. That changes its lowest energy by -0.36 eV in r²SCAN, -0.29 eV in PBEsol and -0.29 eV in RPBE, and the segregation energies count from there. Whether the guest would dissolve or precipitate isn't tested.", "known_errors": "In our tests on 6 cases at interfaces, twice the area moved the lowest segregation energy by 0.04 eV on average (8% of the mean size, and at most 0.11 eV), and the change in the work of separation by 0.07 eV on average (8% of the mean size, and at most 0.18 eV). Harder searches on other potentials found a form over 0.05 eV lower, in the bulk or at the interface, in none of 20 random cases, and on the faces in 4 of 20. None of those tests had a compound wire or SiO2. In MoSi2 and WSi2 a defect's energy can converge slowly with the cell's size. So a weak binding's sign may differ at a lower coverage. ", "lab_check": "Too few measurements could be compared to pass or fail our segregation energies at interfaces. Against the only one, a loosely measured enthalpy at Al's interface with Al₂O₃, r²SCAN bound the guest too weakly, by 57% of the measured size.", "clean_interface": {"method": "r²SCAN", "surface_cells_of_wire_and_partner": [4, 9], "angle_between_their_shortest_lattice_vectors_deg": 0.1, "wire_strain_percent": 0, "partner_principal_strains_percent": [0.9, 0.6], "wire_thickness_A": 14.2, "partner_thickness_A": 9.4, "wire_atoms_in_a_full_layer": 12, "wire_atoms_added_at_the_interface": 6, "wires_outer_layers": [{"atoms": 6, "spacing_from_the_partners_first_layer_A": 0.97}, {"atoms": 12, "spacing_from_the_partners_first_layer_A": 3.25}], "pairs_across_the_interface": {"Mo-N": {"shortest_A": 2.11, "within_2.7_A": {"pairs_per_nm2": 8.5, "mean_A": 2.15}}, "Mo-Ti": {"shortest_A": 2.66, "within_3.77_A": {"pairs_per_nm2": 8.5, "mean_A": 2.81}}, "Si-N": {"shortest_A": 1.81, "within_2.18_A": {"pairs_per_nm2": 16.9, "mean_A": 1.86}}, "Si-Ti": {"shortest_A": 2.41, "within_3.25_A": {"pairs_per_nm2": 14.1, "mean_A": 2.8}}}, "work_of_separation_J_m2": 3.15, "parted_face": "The faces keep the interface's own arrangement or number of atoms, so they aren't both perfect.", "work_of_adhesion_against_a_perfect_face_J_m2": 2.27, "work_of_parting_one_layer_within_the_wire_J_m2": 4.23, "found_by": "learned potentials' searches over translations and the number of the wire's formula units, with the lowest forms relaxed in r²SCAN. The orientation and termination were chosen, and the interface was kept sharp."}, "in_the_perfect_crystal": [{"form": "in place of Mo", "r²SCAN": {"site_without_the_guest": {"neighbours": "10 Si at a mean 2.60 Å and 4 Mo at a mean 3.20 Å", "Voronoi_volume_A3": 13.3}, "guest_to_neighbours_A": {"Si": [2.63, 2.63, 2.67, 2.67, 2.67, 2.67, 2.67, 2.67, 2.67, 2.67], "Mo": [3.2, 3.2, 3.2, 3.2]}, "guest_Voronoi_volume_A3": 14.1, "largest_move_of_the_host_A": 0.07, "guest_Bader_charge_e": 2.08}}], "at_the_interface": [{"form": "off its site, 0.2 Å from the plane, towards the TiN, with one Mo site left empty 2.8 Å away", "such_places_per_nm2": 2.82, "r²SCAN": {"site_without_the_guest": {"neighbours": "3 N at a mean 2.15 Å, 4 Si at a mean 2.78 Å, 3 Ti at a mean 2.81 Å and 3 Mo at a mean 3.07 Å", "Voronoi_volume_A3": 13.2}, "guest_off_that_site_A": 2.8, "guest_to_neighbours_A": {"N": [1.99, 2.08, 2.08], "Si": [2.46, 2.65, 2.88]}, "guest_Voronoi_volume_A3": 12.8, "largest_move_of_the_host_A": 0.21, "guest_Bader_charge_e": 2.3, "segregation_energy_eV": -4.31}}, {"form": "off its site, 0.2 Å from the plane, towards the TiN, with one Mo site (the tightest) left empty 2.8 Å away", "such_places_per_nm2": 1.41, "r²SCAN": {"site_without_the_guest": {"neighbours": "9 Si at a mean 2.53 Å and 2 Mo at a mean 3.11 Å", "Voronoi_volume_A3": 12.8}, "guest_off_that_site_A": 2.82, "guest_to_neighbours_A": {"N": [1.92, 1.93, 2.13], "Si": [2.46, 2.73]}, "guest_Voronoi_volume_A3": 12.7, "largest_move_of_the_host_A": 1.32, "guest_Bader_charge_e": 2.26, "segregation_energy_eV": -1.29}}, {"form": "in place of Mo, 2.0 Å from the plane (the roomiest site)", "such_places_per_nm2": 1.41, "r²SCAN": {"site_without_the_guest": {"neighbours": "9 Si at a mean 2.62 Å, 4 Mo at a mean 3.24 Å and 3 N at a mean 3.66 Å", "Voronoi_volume_A3": 14.1}, "guest_to_neighbours_A": {"Si": [2.59, 2.6, 2.65, 2.68, 2.68, 2.68, 2.74, 2.74, 3.01], "N": [3.11], "Mo": [3.15, 3.15, 3.15, 3.15]}, "guest_Voronoi_volume_A3": 15.2, "largest_move_of_the_host_A": 0.42, "guest_Bader_charge_e": 1.65, "segregation_energy_eV": -0.82}}], "lowest_form": {"segregation_energy_eV": {"r²SCAN": -4.31, "PBEsol": -3.96, "RPBE": -3.88}, "agreement": "The methods agree on the sign. In r²SCAN, PBEsol and RPBE the interface binds the guest. They span 0.43 eV, or 10% of the largest."}, "cohesion": {"method": "The cell is parted between its two materials by 13 Å of vacuum, with a dipole correction, and relaxed. The change in the work of separation is the guest's energy on the faces less that in its lowest form at the interface (Rice and Wang's measure), so a positive one strengthens it and a negative one embrittles it. This is ideal brittle parting, with no plasticity, and it matters only as far as the guest gathers there. r²SCAN relaxed 3 of the potential's forms on the faces. The two materials stay joined at the cell's second interface.", "lab_check": "This sort missed its lab check, of the sign of a guest's effect on adhesion. With the guest in the lowest form that counted on either face, r²SCAN (in some cases r²SCAN+rVV10) had the right sign in 12 of 13 cases where it lowers a measured adhesion, and in 6 of 11 where it raises one (3 of 11 before we found values on oxides' faces unsound, and stopped counting them). With the guest kept on the wire's face those were 9 of 13 and 9 of 11. Most of the measurements are loose, and a bare face can be far more reactive than a real one.", "doubts": ["Some of these results are doubtful; see the notes after them."], "with_the_guest_on_the_face_of_the_wire": {"form": "0.2 Å beneath the outermost plane of the face of MoSi2, with one Mo site left empty 1.5 Å away", "r²SCAN": {"site_without_the_guest": {"neighbours": "4 Si at a mean 2.49 Å and 3 Mo at a mean 2.89 Å"}, "guest_off_that_site_A": 1.5, "guest_to_neighbours_A": {"Si": [2.54, 2.61, 3.11], "Mo": [2.76, 2.77]}, "largest_move_of_the_host_A": 1.27, "guest_Bader_charge_e": 0.95, "change_in_work_function_eV": -0.07, "segregation_energy_eV": -5.31}, "change_in_work_of_separation_eV_per_guest": {"r²SCAN": -1.0, "PBEsol": -1.48, "RPBE": -1.11}, "at_this_coverage": {"r²SCAN": {"J_m2": -0.23, "percent_of_the_clean_work": -7.2}}, "agreement": "The methods agree on the sign. In r²SCAN, PBEsol and RPBE it lowers the work of this parting, which may not be the easiest. They span 0.48 eV, or 32% of the largest."}, "with_the_guest_on_the_face_of_the_other_material": "No form there counted, so there's no value, though that parting may be the easier one.", "notes_on_the_results": {"doubts": ["A form on the faces that relaxed about 0.5 eV lower isn't counted, since in it the guest or a host's atom moved to the other element's site.", "The host's moves on the faces count from a stored cell, which moves by up to 1.1 Å with no guest.", "In r²SCAN, PBEsol and RPBE, on the faces, the cell without the guest is magnetic, and the guest can change its moments.", "So its faces are metastable, and the value of a guest that disturbs them is unsure by up to about 0.3 eV."]}}, "structure": {"about": "The lowest form at the interface, relaxed in r²SCAN, in Å, from the guest outwards. The interface is normal to z.", "cell": [[9.035, 0.0, 0.0], [4.496, 7.837, 0.0], [1.022, 0.592, 23.645]], "atoms": "Al 0.00 0.00 0.00; N -0.18 1.64 1.12; N 1.40 -1.13 1.04; N -1.51 -0.97 1.04; Si -0.68 -0.67 -2.27; Si 1.57 0.83 -1.97; Ti 1.60 0.81 2.15; Si -1.46 2.49 0.13; Ti -1.56 0.71 2.35; Mo 2.94 -0.07 0.00; Ti -0.06 -1.84 2.32; Mo -0.74 2.01 -2.23; Si 1.54 -2.76 0.11; Mo 1.63 -1.98 -2.20; Si -2.89 -1.87 0.09; N 0.01 -0.11 3.46; N -3.00 1.82 0.97; Si -2.93 0.63 -2.21; N 3.18 1.74 1.09; N 0.19 -3.69 0.94; Si -0.70 -3.25 -2.21; Ti 0.10 3.45 2.22; Ti 3.08 -1.79 2.20; Mo -2.89 -1.95 -2.35; Si 1.62 3.33 -2.18; Ti -3.04 -1.81 2.50; Mo 0.49 0.05 -4.41; N 1.51 2.52 3.42; N -1.51 2.50 3.50; Si 3.96 -0.70 -2.18; N 3.02 -0.11 3.46; N -4.36 -1.02 1.05; N -2.96 -3.39 1.17; N -3.02 -0.08 3.57; N 1.52 -2.72 3.49; N -1.48 -2.73 3.52; Mo 3.91 2.03 -2.23; Ti -0.01 1.63 4.66; Si -1.79 1.37 -4.43; Ti 1.49 -1.00 4.66; Si -1.78 -1.26 -4.49; Ti 2.94 3.45 2.21; Ti -1.52 -0.99 4.75; Ti 4.57 0.70 2.25; Si 4.51 2.49 0.12; Si 0.49 -2.56 -4.44; Si 0.46 2.66 -4.44; Si 2.73 -1.26 -4.42; Si 2.73 1.35 -4.42; Ti 3.00 1.65 4.64; Ti -3.02 1.61 4.73; Ti 0.00 -3.59 4.73; Mo -4.05 0.05 -4.48; N 1.49 0.74 5.91; N -1.49 0.75 5.94; Mo -1.78 -3.88 -4.50; N 0.01 -1.85 5.94; N 4.52 2.50 3.50; N -4.53 -2.73 3.51; Si -5.13 -3.25 -2.23; Si -4.04 -2.57 -4.49; Ti -4.50 -0.98 4.73; Ti -2.97 -3.59 4.72; Si -0.63 -0.57 -6.72; N -0.01 3.34 5.90; N 3.00 -1.86 5.91; Si 1.59 0.72 -6.71; N -3.02 -1.87 5.98; Mo -0.66 2.02 -6.73; Mo 1.61 -1.88 -6.73; Si 4.97 2.65 -4.45; Ti -0.01 -0.14 7.18; N -6.14 -3.69 0.97; Si 6.10 3.32 -2.27; Ti 6.02 3.37 2.44; Si -2.93 0.72 -6.72; N 2.99 3.34 5.92; N 4.49 0.75 5.92; Si -0.65 -3.20 -6.72; Mo -2.90 -1.89 -6.74; Si 1.61 3.34 -6.72; Ti 1.48 2.46 7.13; Ti -1.55 2.48 7.16; Ti 2.99 -0.14 7.13; Si 3.87 -0.57 -6.72; Ti 1.50 -2.79 7.16; Ti -3.02 -0.12 7.23; Ti -1.49 -2.76 7.23; Mo 3.85 2.03 -6.73; Ti -6.00 -3.58 4.70; N -1.43 -0.97 8.29; N -0.01 1.61 8.35; N 1.51 -1.02 8.35; Mo -6.30 -3.87 -4.49; Ti 4.50 2.47 7.18; N -3.01 1.59 8.20; N 0.00 -3.61 8.20; N 3.00 1.60 8.30; Ti -4.54 -2.77 7.24; Mo 0.48 0.10 -9.00; Si -5.18 -3.20 -6.72; N 6.01 3.36 5.95; Si -1.78 -1.21 -8.97; Si -1.76 1.41 -9.00; N 1.48 4.08 8.21; Si 0.50 -2.50 -9.00; Si 0.46 2.69 -8.99; Si 2.72 -1.21 -8.99; N -4.63 -0.95 8.21; Si 2.74 1.40 -8.99; Si 6.12 3.34 -6.72; Mo -4.04 0.09 -8.98; Mo -1.77 -3.82 -8.98; Mo 1.52 0.74 9.83; Si -0.85 -0.63 10.02; Si -4.01 -2.51 -8.97; Si -0.73 2.02 10.02; Si 1.51 -1.84 10.02; Si 4.96 2.69 -8.98; Si 1.52 3.53 9.94; Mo -3.01 0.81 10.23; Si 3.94 -0.65 9.94; Mo -0.68 -3.22 10.23; N -5.99 -3.61 8.19; Si 3.70 2.00 9.99; Si -3.05 -1.90 10.45; Si -0.62 -0.52 -11.30; Mo -0.65 2.06 -11.28; Si 1.57 0.75 -11.36; Mo 1.61 -1.83 -11.27; Mo -6.29 -3.83 -8.98; Si -2.91 0.76 -11.24; Si -0.65 -3.14 -11.24; Mo -2.88 -1.83 -11.20; Si 1.62 3.36 -11.25; Si 3.86 -0.51 -11.25; Mo -5.30 -3.21 10.24; Mo 3.84 2.07 -11.20; Si 6.04 3.36 10.38; Si -5.19 -3.17 -11.16; Si 6.14 3.39 -11.19"}, "run_times": ["relaxations with the learned potential PET-MAD, which propose the guest's sites, 3 runs (81 to 141 atoms): 62 to 320 s each on 16 vCPUs (AMD EPYC, Intel Xeon).", "r²SCAN relaxation, 11 runs (81 to 141 atoms): 60 to 2,001 s each on 8 vCPUs (AMD EPYC, Intel Xeon).", "r²SCAN single point, with a search for lower electronic states, in the DFT code, 4 runs (81 atoms): 231 to 853 s each on 8 vCPUs (AMD EPYC, Intel Xeon).", "PBEsol stresses of the perfect crystal, for its lattice, in the DFT code (3 atoms): 20 s on 16 vCPUs (AMD EPYC).", "PBEsol single point, with a search for lower electronic states, in the DFT code, 4 runs (81 atoms): 78 to 196 s each on 8 vCPUs (AMD EPYC, Intel Xeon).", "RPBE stresses of the perfect crystal, for its lattice, in the DFT code (3 atoms): 19 s on 16 vCPUs (AMD EPYC).", "RPBE single point, with a search for lower electronic states, in the DFT code, 4 runs (81 atoms): 99 to 208 s each on 8 vCPUs (AMD EPYC, Intel Xeon).", "r²SCAN single point, with a search for lower electronic states, in the DFT code, 4 runs (141 atoms): 558 to 1,147 s each on 16 vCPUs (AMD EPYC, Intel Xeon, Intel Xeon 6975P-C).", "PBEsol single point, with a search for lower electronic states, in the DFT code (141 atoms): 312 s on 16 vCPUs (Intel Xeon 6975P-C).", "PBEsol single point, with a search for lower electronic states, in the DFT code, 2 runs (141 atoms): 29 to 33 s each on one H200.", "RPBE single point, with a search for lower electronic states, in the DFT code (141 atoms): 380 s on 16 vCPUs (Intel Xeon 6975P-C).", "RPBE single point, with a search for lower electronic states, in the DFT code, 2 runs (141 atoms): 32 to 33 s each on one H200.", "r²SCAN relaxation (141 atoms): 34 s on one H200.", "r²SCAN relaxation, 2 runs (141 atoms): 3,722 to 4,616 s each on 16 vCPUs (Intel Xeon, Intel Xeon 6975P-C).", "r²SCAN relaxation, 4 runs (141 to 432 atoms): 21 to 99 s each on one H100.", "r²SCAN single point, with a search for lower electronic states, in the DFT code (141 atoms): 35 s on one H200.", "r²SCAN single point, with a search for lower electronic states, in the DFT code, 3 runs (141 to 432 atoms): 67 to 109 s each on one H100.", "PBEsol single point, with a search for lower electronic states, in the DFT code, 3 runs (141 to 432 atoms): 27 to 43 s each on one H100.", "RPBE single point, with a search for lower electronic states, in the DFT code, 3 runs (141 to 432 atoms): 30 to 45 s each on one H100.", "rev-vdW-DF2 stresses of the perfect crystal, for its lattice, in the DFT code (3 atoms): 36 s on 16 vCPUs (Intel Xeon).", "rev-vdW-DF2 single point, with a search for lower electronic states, in the DFT code, 2 runs (81 atoms): 112 to 273 s each on 8 vCPUs (AMD EPYC, Intel Xeon).", "rev-vdW-DF2 single point, with a search for lower electronic states, in the DFT code, 2 runs (432 atoms): 34 to 42 s each on one H100."]}